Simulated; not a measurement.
{"formula": "ZnGa3Al4", "space_group": "Imm2", "property": "relaxed structure and formation energy", "method": {"name": "r²SCAN", "program": "dft", "known_error": "On alloys and other crystals with few anions or none in our tests, it missed measured formation enthalpies by 0.05 eV per atom and volumes by 1.5% on average. Its competing phases and elements may have used any of our builds. Put on one zero, their energies agreed within 0.13 meV per atom in nine of ten, but about one magnetic run in fifty ended in another state."}, "notes": ["The hull is built from a list of measured and predicted phases of these elements, in the same method. Most of those were relaxed by a learned potential and then loosely by DFT, which in a few left the potential's cell as it was.", "The states at the Fermi level are averaged over about 0.1 eV.", "A label such as Ga1 counts that element's sites, in the structure's order.", "The formation energy is relative to hcp Zn, α-Ga and fcc Al.", "Our list of phases has no other structure of this formula, so none was compared."], "structure": {"cell": {"a": 5.535, "b": 8.554, "c": 5.771}, "sites": [["Zn", "2a", 0, 0, 0], ["Ga", "2b", 0, 0.5, 0.4942], ["Ga", "4d", 0, 0.2044, 0.6692], ["Al", "4c", 0.2515, 0, 0.3937], ["Al", "4d", 0, 0.2811, 0.1681]], "relaxed_in": "r²SCAN", "before_relaxation": {"source": "a calculated one from the Alexandria database", "space_group": "Imm2", "cell": {"a": 5.656, "b": 9.509, "c": 5.251}, "sites": [["Zn", "2a", 0, 0, 0], ["Ga", "2b", 0, 0.5, 0.4882], ["Ga", "4d", 0, 0.2153, 0.6654], ["Al", "4c", 0.2543, 0, 0.4452], ["Al", "4d", 0, 0.2682, 0.1646]]}}, "values": {"formation_energy_eV_per_atom": 0.103, "energy_above_hull_meV_per_atom": 103, "cohesive_energy_eV_per_atom": 2.94, "band_gap_eV": 0.0, "states_at_fermi_level_per_eV_per_atom": 0.33, "unenhanced_sommerfeld_coefficient_mJ_per_K2_per_mol_of_atoms": 0.77, "density_g_per_cm3": 4.65, "volume_Å3_per_atom": 17.08, "magnetic_order": "none", "dimensions_of_bonding": 3, "is_polar": true, "nearest_neighbours_Å": {"Zn–Al": 2.59, "Zn–Ga": 2.59, "Ga–Al": 2.65}, "neighbours": {"Zn": "4 Ga (2 at 2.59 and 2 at 2.77 Å) and 4 Al (2 at 2.59 and 2 at 2.66 Å)", "Ga1": "4 Al (2 at 2.65 and 2 at 2.68 Å), 2 Ga at 2.72 Å and 2 Zn at 2.77 Å", "Ga2": "1 Zn at 2.59 Å, 1 Ga at 2.72 Å and 8 Al at 2.74 to 3.16 Å", "Al1": "1 Zn at 2.66 Å, 5 Ga (1 at 2.68, 2 at 2.74 and 2 at 3.16 Å) and 6 Al at 2.75 to 3.07 Å", "Al2": "1 Zn at 2.59 Å, 5 Ga at 2.65 to 2.97 Å and 4 Al (2 at 2.81 and 2 at 3.07 Å)"}, "lowest_mixture_of_other_formulas": [{"formula": "Al", "share_of_atoms": 0.5}, {"formula": "Ga", "share_of_atoms": 0.375}, {"formula": "Zn", "share_of_atoms": 0.125}], "energy_above_that_mixture_meV_per_atom": 103}, "notes_on_the_results": {"notes": ["DFT reaches this structure both by itself and after a learned potential has taken the relaxation's first steps. No distortion of lower symmetry was looked for, except any that an order of spins or orbitals brings, so the crystal may be unstable against one.", "No moments survive from a start with parallel spins."]}, "run_times": {"relaxation_and_ground_state": ["The learned potential PET-MAD, first guess at the structure, which DFT may not use (8 atoms): 10 s on 4 vCPUs (Intel Xeon).", "r²SCAN single point, 5 runs (8 atoms): from 5 s (245 k-points, light settings) to 13 s (9×9×9 k-mesh) on 4 vCPUs (AMD EPYC), summing to 40 s.", "r²SCAN relaxation, 4 runs (8 atoms): from 6 s (9×9×9 k-mesh, 5 steps) to 11 s (300 k-points, 2 steps) on 16 vCPUs (AMD EPYC), summing to 34 s.", "r²SCAN relaxation (8 atoms, 5×5×5 k-mesh, 6 steps): 10 s on 4 vCPUs (AMD EPYC).", "r²SCAN single point with band energies (8 atoms, 7×7×7 k-mesh, bands at 254 k-points): 7 s on 16 vCPUs (AMD EPYC).", "Together these used 15 vCPU-minutes."]}}